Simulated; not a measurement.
{"formula": "ZnMnIn2Br6", "space_group": "P1", "property": "relaxed structure and formation energy", "method": {"name": "r²SCAN+U+rVV10 (U = 1.7 eV on Mn)", "program": "dft", "known_error": "On oxides and halides with a U in our tests, it missed measured formation enthalpies by 0.03 eV per atom and volumes by 2% on average. Its competing phases and elements may have used any of our builds. Put on one zero, their energies agreed within 0.13 meV per atom in nine of ten, but about one magnetic run in fifty ended in another state."}, "notes": ["The hull is built from a list of measured and predicted phases of these elements, in the same method. Most of those were relaxed by a learned potential and then loosely by DFT, which in a few left the potential's cell as it was.", "The energies of the metals with a U, and of O₂, F₂ and Cl₂, each have a shift that is fitted to measured formation enthalpies.", "A label such as In1 counts that element's sites, in the structure's order.", "Our list of phases has no other structure of this formula, so none was compared.", "Its gap is called direct or indirect in the zone of the magnetic cell, which is twice as large as the crystal's primitive cell and folds its bands.", "In our tests on five chlorides and bromides, the gap in r²SCAN with a U was up to 1.5 eV too narrow.", "r²SCAN+U+rVV10 can choose the wrong magnetic order, or give one to a crystal that really has none."], "caution": "Some of these results are doubtful; see the notes after them.", "values": {"formation_energy_eV_per_atom": -0.918, "energy_above_hull_meV_per_atom": 61, "band_gap_eV": 3.51, "gap_is_direct": true, "least_direct_gap_eV": 3.51, "density_g_per_cm3": 4.18, "volume_Å3_per_atom": 32.95, "magnetic_order": "antiferromagnetic", "kind_of_order_is_decided_in_this_method": true, "net_moment_μB_per_formula_unit": 0.0, "dimensions_of_bonding": 3, "is_polar": true, "nearest_neighbours_Å": {"Zn–Br": 2.35, "Mn–Br": 2.45, "In–Br": 2.99}, "neighbours": {"Zn": "4 Br at 2.35 to 2.46 Å [ZnBr₄ tetrahedron, angles 102 to 117°]", "Mn": "4 Br at 2.45 to 2.55 Å [MnBr₄ tetrahedron, angles 101 to 120°]", "In1 and In2": "4 Br at 2.99 to 3.59 Å [InBr₄, all to one side, with angles of 71 to 144°; more Br from 3.78 Å]", "Br1": "1 Mn at 2.45 Å and 1 In at 2.99 Å (Mn–Br–In 98°)", "Br2": "1 Mn at 2.49 Å and 2 In at 3.09 and 3.25 Å", "Br3 and Br6": "1 Zn at 2.44 to 2.46 Å, 1 Mn at 2.54 to 2.55 Å (Zn–Br–Mn 110 to 111°) and 1 In at 3.49 to 3.59 Å", "Br4": "1 Zn at 2.35 Å and 1 In at 3.01 Å (Zn–Br–In 97°)", "Br5": "1 Zn at 2.39 Å and 2 In at 3.10 and 3.28 Å"}, "lowest_mixture_of_other_formulas": [{"formula": "MnInBr3", "space_group": "Pnma", "share_of_atoms": 0.5, "formation_energy_eV_per_atom": -1.054, "structure_is_from": "the Materials Project"}, {"formula": "ZnBr2", "space_group": "I4_1/acd", "share_of_atoms": 0.3, "formation_energy_eV_per_atom": -1.011, "structure_is_from": "the Materials Project"}, {"formula": "InBr", "space_group": "Cmcm", "share_of_atoms": 0.2, "formation_energy_eV_per_atom": -0.741, "structure_is_from": "the Materials Project"}], "energy_above_that_mixture_meV_per_atom": 61}, "structure": {"cell": {"a": 6.792, "b": 7.786, "c": 7.793, "alpha": 59.75, "beta": 71.36, "gamma": 70.31}, "sites": [["Zn", "1a", 0, 0, 0], ["Mn", "1a", 0.5059, 0.6986, 0.2939], ["In", "1a", 0.3847, 0.3251, 0.1275], ["In", "1a", 0.8899, 0.8287, 0.6341], ["Br", "1a", 0.3536, 0.3951, 0.4799], ["Br", "1a", 0.3721, 0.9002, 0.49], ["Br", "1a", 0.3878, 0.9064, 0.9522], ["Br", "1a", 0.8504, 0.1855, 0.7059], ["Br", "1a", 0.8749, 0.1803, 0.2016], ["Br", "1a", 0.9068, 0.6636, 0.1851]], "relaxed_in": "r²SCAN+U+rVV10 (U = 1.7 eV on Mn)", "before_relaxation": {"source": "a calculated one from the Alexandria database", "space_group": "P1", "cell": {"a": 6.92, "b": 8.155, "c": 8.169, "alpha": 64.22, "beta": 71.92, "gamma": 71.02}, "sites": [["Zn", "1a", 0, 0, 0], ["Mn", "1a", 0.5042, 0.7425, 0.2552], ["In", "1a", 0.4039, 0.3332, 0.1332], ["In", "1a", 0.913, 0.8682, 0.5992], ["Br", "1a", 0.3703, 0.4583, 0.4414], ["Br", "1a", 0.3841, 0.9386, 0.4458], ["Br", "1a", 0.3862, 0.9039, 0.9453], ["Br", "1a", 0.864, 0.1838, 0.7229], ["Br", "1a", 0.8813, 0.1769, 0.2006], ["Br", "1a", 0.8985, 0.692, 0.1501]]}}, "notes_on_the_results": {"notes": ["DFT reaches this structure both by itself and after a learned potential has taken the relaxation's first steps. No distortion of lower symmetry was looked for, except any that an order of spins or orbitals brings, so the crystal may be unstable against one.", "The lowest orders that were compared lie within 1 meV per magnetic atom of each other, so in this method the crystal would order only below about 10 K, if at all, unless other pairs of spins couple more strongly.", "The crystal's relaxation moved far from the starting structure.", "Through its 4 Br, Zn shares corners with 2 Mn and 5 In. Through its 4 Br, Mn shares corners with 2 Zn and 5 In. Through its 4 Br, In1 shares corners with 2 Zn, 3 Mn and 2 In (In–Br–In 108 to 109°). Through its 4 Br, In2 shares corners with 3 Zn, 2 Mn and 2 In (In–Br–In 108 to 109°).", "The formation energy is relative to hcp Zn, Mn's fitted energy, fcc In and solid Br₂.", "Occupations of the d shells' natural orbitals, out of 1 for each spin, with U = 1.7 eV on Mn: Mn, majority 1.00 × 3, 0.99 × 2 and minority 0.09, 0.07 × 2, 0.04, 0.03."]}, "run_times": {"relaxation_and_ground_state": ["The learned potential PET-OMat, first guess at the structure, which DFT may not use (10 atoms): 18 s on 4 vCPUs (AMD EPYC).", "r²SCAN+U+rVV10 single point, 21 runs (spin-polarised): from 6 s (10 atoms, 36 k-points, light settings) to 26 s (20 atoms, 40 k-points, light settings) on 16 vCPUs, summing to 4.6 min.", "r²SCAN+U+rVV10 single point (10 atoms, 24 k-points, spin-polarised): 44 s on 4 vCPUs (Intel Xeon).", "r²SCAN+U+rVV10 relaxation, 7 runs (spin-polarised): from 11 s (10 atoms, 3×3×3 k-mesh, 2 steps) to 96 s (10 atoms, 150 k-points, 2 steps) on 16 vCPUs (Intel Xeon), summing to 5.5 min.", "r²SCAN+U+rVV10 single point with band energies, 3 runs (20 atoms, 75 k-points, spin-polarised): from 83 s (bands at 30 k-points) to 1.9 min (bands at 95 k-points) on 16 vCPUs (Intel Xeon), summing to 4.8 min.", "Together these used 4.0 vCPU-hours."]}}